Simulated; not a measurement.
{"formula": "BaMnCr2O8", "space_group": "P-3m1", "property": "orbital make-up of the electronic states", "method": {"name": "r²SCAN+U (U = 1.7 eV on Mn and 1 eV on Cr), with Löwdin's projections of the states", "program": "our DFT code", "known_error": "In our tests on eleven compounds of Cr to Ni, VASP's U, which acts on other orbitals than our DFT code's, gave the d states 1 to 9 points more of the valence edge, in one made the lowest empty state another band's, and moved the d states' centre up by up to 0.4 eV and the anion's p down by up to 0.6 in the five where those were compared, while another choice of orbitals often changes a share by 10 to 60% of itself."}, "notes": ["Our DFT code projects the states on free atoms' orbitals, made orthogonal by Löwdin's method, and our own script averages over energy, so counts and shares are approximate.", "A shell's centre is the mean energy of the middle 80% of its filled states, over all its element's atoms, and its marks are the means around their 10% and 90% points. Its count includes its share of the bonds, so a formally empty shell has one too.", "What a shell has below the lowest energy that is counted, as in the 2s bands of N, O and F, is left out, so its count can be short.", "Energies are from the valence-band top, and states are counted down to −12 eV, or −17 for Ba 5p. A shell may have gaps between its marks, so its centre is a mean and needn't be a level. Weight in a distant band can pull a mark far out, and the centre too.", "The U lowers the filled states of the shell that it acts on and raises the empty ones, so these figures depend on its size.", "The shares of the highest filled and the lowest empty state are means over any states that are degenerate with them. Those within 0.3 eV can differ, since a flatter band nearby can outweigh that state.", "The rest of the states lies in shells that aren't named, such as most elements' outer s, or in no orbital, as between the atoms. Most metals' empty p shells aren't projected on, so their neighbours' counts and shares take in part of that weight.", "The empty d shell of Ba is projected on for the shares, and not for the counts.", "The d shell of Ba is wide enough to take in part of the neighbours' states, so its weight in the filled states can be too high.", "These states are calculated without spin–orbit coupling, which would split Ba 5p.", "The remaining notes are on the crystal's structure and ground state.", "In our tests on oxides of divalent Mn or Ni, the gap in r²SCAN with a U was mostly too narrow, by up to 1.8 eV.", "r²SCAN+U can choose the wrong magnetic order, or give one to a crystal that really has none."], "caution": "The crystal's structure or ground state is in some doubt; see the notes after the results.", "values": {"filled_shells": {"Ba 5p": {"electrons_per_atom": 5.9, "centre_eV": -11.36, "lower_mark_eV": -11.5, "upper_mark_eV": -10.6}, "Mn 3d": {"electrons_per_atom": 5.1, "centre_eV": -2.18, "lower_mark_eV": -5.1, "upper_mark_eV": -0.1}, "Cr 3d": {"electrons_per_atom": 3.9, "centre_eV": -4.78, "lower_mark_eV": -5.6, "upper_mark_eV": -3.4}, "O 2p": {"electrons_per_atom": 4.8, "centre_eV": -3.32, "lower_mark_eV": -5.3, "upper_mark_eV": -1.5}}, "shares_within_0.3_eV_of_the_valence_band_top_percent": {"Mn 3d": 54, "O 2p": 31, "Cr 3d": 9, "the rest": 7}, "shares_within_0.3_eV_of_the_conduction_band_bottom_percent": {"Cr 3d": 53, "O 2p": 37, "Mn 3d": 2, "Ba 5d": 1, "the rest": 6}, "shares_of_the_highest_filled_state_percent": {"Mn 3d": 52, "O 2p": 35, "Cr 3d": 8, "the rest": 6}, "shares_of_the_lowest_empty_state_percent": {"Cr 3d": 53, "O 2p": 35, "Ba 5d": 1, "the rest": 10}, "other_spins_edge_below_the_valence_band_top_eV": 1.1, "other_spins_edge_above_the_conduction_band_bottom_eV": 0.02, "top_and_bottom_have_opposite_spins": false}, "structure": {"cell": {"a": 5.486, "c": 7.303}, "sites": [["Ba", "1a", 0, 0, 0], ["Mn", "1b", 0, 0, 0.5], ["Cr", "2d", "1/3", "2/3", 0.2436], ["O", "2d", "1/3", "2/3", 0.0208], ["O", "6i", 0.1688, 0.8312, 0.3141]], "relaxed_in": "r²SCAN+U (U = 1.7 eV on Mn and 1 eV on Cr)", "starting_structure": "a calculated one from the Alexandria database"}, "ground_state": {"method": "r²SCAN+U", "program": "our DFT code", "energy_above_hull_meV_per_atom": 48, "magnetic_order": "ferromagnetic", "kind_of_order_is_decided_in_this_method": false}, "notes_on_the_results": {"notes": ["The highest energy at which Ba 5p holds most of the states is −11.27 eV, and the next band begins 5.05 eV above that.", "The remaining notes are on the crystal's structure and ground state.", "The magnetic order is undecided, since the lowest states are too close to rank with confidence.", "The gap depends on the order: in r²SCAN+U and on the same k-points, another state, with opposed spins and no net moment, has a gap that is 0.07 eV wider."]}, "run_times": {"this_property": ["Our DFT code, r²SCAN+U single point with density of states, 2 runs (12 atoms, 144 k-points, 1,152-point k-mesh for the density of states, spin-polarised): 27 to 28 s each on 16 vCPUs (AMD EPYC).", "Of these, the runs added for the analysis of the shells (methods run: r²SCAN+U) used 7.2 vCPU-minutes.", "Of these, the runs added for the analysis of the band edges (methods run: r²SCAN+U) used 7.5 vCPU-minutes.", "A calculation may also rest on runs that weren't added for it."]}}